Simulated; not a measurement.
{"formula": "Cs3RbRe2O8", "space_group": "C2/m", "property": "effective masses", "method": {"name": "r²SCAN without spin–orbit coupling or phonons, as the bare bands' conductivity masses, averaged over each edge's carriers at 300 K", "program": "The DFT code and BoltzTraP2 26.3.1"}, "notes": ["A carrier's mass is the harmonic mean over directions.", "The distance to the next band is the least at one k-point, among the states within 0.1 eV of the edge.", "Spin–orbit coupling on its heavy atoms can change the masses markedly.", "The moments are held in their order, which a real crystal may have lost at 300 K. Another order, even of nearly the same energy, can halve or double a heavy mass.", "Values are capped at 50 mₑ. A heavier mass is only rough, and the interpolation's noise can make it far too light.", "Coordinates of k are in the reciprocal axes of the conventional cell.", "The remaining notes are on the crystal's structure and ground state.", "r²SCAN can choose the wrong magnetic order, or give one to a crystal that really has none."], "caution": "Some of these results are doubtful; see the notes after them.", "values": {"electron_mass_mₑ": 9.0, "electron_masses_by_direction_mₑ": {"along b": 6.1, "at 2° from c": 7.5, "at 2° from the normal to the bc plane": 29}, "electron_density_of_states_mass_mₑ": 9.3, "effective_density_of_conduction_states_at_300_K_per_cm3": 7.1e+20, "conduction_bottom_at": "zone-boundary point k = (0.5, 0.5, 0)", "distance_to_the_next_conduction_band_of_its_spin_eV": 0.07, "hole_mass_mₑ": 17, "hole_masses_by_direction_mₑ": {"along b": 5.9, "along a": "over 50", "normal to the ab plane": "over 50"}, "hole_density_of_states_mass_mₑ": 17, "effective_density_of_valence_states_at_300_K_per_cm3": 1.8e+21, "valence_top_at": "near k = (0, 0.54, 0.5)", "distance_to_the_next_valence_band_of_its_spin_eV": "over 3"}, "structure": {"cell": {"a": 11.326, "b": 6.567, "c": 8.533, "beta": 92.07}, "sites": [["Cs", "2a", 0, 0, 0], ["Cs", "4i", 0.333, 0, 0.6685], ["Rb", "2c", 0, 0, 0.5], ["Re", "4i", 0.3337, 0, 0.2096], ["O", "4i", 0.1951, 0, 0.3041], ["O", "4i", 0.3489, 0, 0.0049], ["O", "8j", 0.1041, 0.2638, 0.7251]], "relaxed_in": "r²SCAN", "starting_structure": "a calculated one from the Alexandria database"}, "ground_state": {"method": "r²SCAN", "program": "dft", "energy_above_hull_meV_per_atom": 30, "magnetic_order": "antiferromagnetic"}, "notes_on_the_results": {"notes": ["The valence band comes within 0.02 eV of its top at the zone-boundary point k = (0.5, 0.5, 0) too.", "Holes, whose edge lies at a point near k = (0, 0.54, 0.5): 5.91 mₑ along b, 100 along a and 830 normal to the ab plane, with a harmonic mean of 16.6. Their band comes within 0.02 eV of that edge at the zone-boundary point k = (0.5, 0.5, 0), where the gap counts as direct. Their density-of-states mass, with all bands and valleys, is 17.3 mₑ. At the edge's own wavevector, the next band of its spin lies 3.69 eV lower. Among the states within 0.1 eV of the edge, that vertical distance falls to about 3.53 eV.", "The gap of these bands, 1.09 eV, is well under HSE06's, 2.25, so their edges may be other states than the real ones, or have other shapes.", "The remaining notes are on the crystal's structure and ground state.", "The crystal's relaxation began in space group P-3m1 with 14 atoms in the primitive cell, and didn't keep that symmetry.", "Against the structure on which the magnetic orders were first compared, the lowest one's relaxation strains the crystal by up to 1.9% and shifts atoms by up to 0.19 Å.", "Where a spin is spread over several atoms, as here, the gap in r²SCAN was typically about half of HSE06's in our tests."], "on_the_method": {"known_error": "We have no test on magnets or on bands as narrow as its electrons' and holes', whose masses depend strongly on the functional, and whose real carriers often hop as small polarons."}}, "run_times": {"this_property": ["r²SCAN single point with band energies, 5 runs (14 atoms, 144 k-points, spin-polarised): from 17 s (bands at 1 k-point) to 2.1 min (bands at 320 k-points) on 16 vCPUs (Intel Xeon), summing to 6.4 min.", "BoltzTraP2, band interpolation and Boltzmann transport (14 atoms, 8 bands, 307 irreducible k-points): 8 s on 4 vCPUs (Intel Xeon).", "Together these used 1.7 vCPU-hours."]}}